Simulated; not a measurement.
{"formula": "Mo2RuB2", "space_group": "Pnnm", "property": "orbital make-up of the electronic states", "method": {"name": "r²SCAN, with Löwdin's projections of the states", "program": "our DFT code", "known_error": "In our tests on 61 crystals, our DFT code and VASP agreed within 0.05 eV on a centre and 1 point on a share nine times in ten, but another choice of orbitals often changes a share by 10 to 60% of itself, and typically moves a centre by 0.1 eV, or by 0.3 for an early metal's d and 0.7 for a metal's p."}, "notes": ["Our DFT code projects the states on free atoms' orbitals, made orthogonal by Löwdin's method, and our own script averages over energy, so counts and shares are approximate.", "A shell's centre is the mean energy of the middle 80% of its filled states, over all its element's atoms, and its marks are the means around their 10% and 90% points. Its count includes its share of the bonds, so a formally empty shell has one too.", "Energies are from the Fermi level, and states are counted down to −12 eV, or −17 for Mo 4d and B 2p. A shell may have gaps between its marks, so its centre is a mean and needn't be a level. Weight in a distant band can pull a mark far out, and the centre too.", "Densities of states are of both spins, and are converged to about 5%, except beside narrow peaks and in dips. Those at the Fermi level are averaged over about 0.1 eV, so beside a steep edge they take in its tail.", "The rest of the states lies in shells that aren't named, such as most elements' outer s, or in no orbital, as between the atoms. Most metals' empty p shells aren't projected on, so their neighbours' counts and shares take in part of that weight."], "values": {"filled_shells": {"Mo 4d": {"electrons_per_atom": 5.1, "centre_eV": -3.61, "lower_mark_eV": -7.4, "upper_mark_eV": -0.8}, "Ru 4d": {"electrons_per_atom": 7.1, "centre_eV": -3.46, "lower_mark_eV": -6.0, "upper_mark_eV": -0.9}, "B 2p": {"electrons_per_atom": 2.4, "centre_eV": -5.19, "lower_mark_eV": -8.8, "upper_mark_eV": -2.3}}, "states_at_the_fermi_level_per_eV_per_atom": 0.64, "mean_states_per_eV_per_atom_in_ranges_from_the_fermi_level": {"−1.5 to 0 eV": 0.43, "−0.3 to 0 eV": 0.57, "0 to 0.3 eV": 0.58, "0 to 1.5 eV": 0.63}, "shares_at_the_fermi_level_percent": {"Mo 4d": 56, "Ru 4d": 34, "B 2p": 7, "the rest": 3}, "states_at_the_fermi_level_per_eV_per_atom_of_its_element": {"Mo 4d": 0.89, "Ru 4d": 1.1, "B 2p": 0.11}}, "structure": {"cell": {"a": 7.473, "b": 9.578, "c": 3.077}, "sites": [["Mo", "4g", 0.0775, 0.1389, 0], ["Mo", "4g", 0.3075, 0.8693, 0], ["Ru", "4g", 0.1187, 0.6069, 0], ["B", "4g", 0.3788, 0.2662, 0], ["B", "4g", 0.3857, 0.46, 0]], "relaxed_in": "r²SCAN", "starting_structure": "a calculated one from the Materials Project"}, "ground_state": {"method": "r²SCAN", "program": "our DFT code", "energy_above_hull_meV_per_atom": 15, "magnetic_order": "none"}, "notes_on_the_results": {"notes": ["Within 1.5 eV of the Fermi level the density of states, per eV and atom and averaged over about 0.1 eV, is highest (0.72) at +1.00 eV. Within 1.5 eV of the Fermi level it is lowest (0.31) at −1.35 eV."]}, "run_times": {"this_property": ["Our DFT code, r²SCAN single point with density of states (20 atoms, 240 k-points, 1,323-point k-mesh for the density of states): 55 s on 16 vCPUs (Intel Xeon)."]}}